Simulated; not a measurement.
{"formula": "Ca2NiPt4Ge3", "space_group": "P-4m2", "property": "electric field gradients and quadrupole couplings", "method": {"name": "r²SCAN", "program": "our DFT code", "known_error": "These runs use's own PAW data, which differ from the ground state's."}, "notes": ["The gradients are for atoms at rest. Vzz is the tensor's principal value of largest size. A coupling is the size of eQVzz/h, for the isotope's tabulated quadrupole moment Q (Stone, IAEA, INDC(NDS)-0833, 2021). A site's number counts its element's sites in the structure's order.", "Spin–orbit coupling is left out, which can move the gradients at and beside Pt. In our tests it moved some heavy elements' by next to nothing, and Bi's in Bi₂Se₃ by over half."], "caution": "Some of these results are doubtful; see the notes after them.", "values": {"sites": {"Ca": {"Vzz_1e21_V_per_m2": 1.24, "asymmetry": 0.39, "isotope": "43Ca", "quadrupole_coupling_size_MHz": 1.23, "highest_NQR_line_MHz": 0.259}, "Ni": {"Vzz_1e21_V_per_m2": -3.61, "asymmetry": 0.0, "isotope": "61Ni", "quadrupole_coupling_size_MHz": 14.1, "highest_NQR_line_MHz": 7.06}, "Pt1": {"Vzz_1e21_V_per_m2": -1.4, "asymmetry": 0.0, "Vzz_axis": "along c"}, "Pt2": {"Vzz_1e21_V_per_m2": -1.37, "asymmetry": 0.0, "Vzz_axis": "along c"}, "Pt3": {"Vzz_1e21_V_per_m2": 8.84, "asymmetry": 0.9, "Vzz_axis": "at right angles to c"}, "Ge1": {"Vzz_1e21_V_per_m2": -2.78, "asymmetry": 0.0, "isotope": "73Ge", "quadrupole_coupling_size_MHz": 13.2, "highest_NQR_line_MHz": 2.19}, "Ge2": {"Vzz_1e21_V_per_m2": -6.51, "asymmetry": 0.09, "isotope": "73Ge", "quadrupole_coupling_size_MHz": 30.8, "highest_NQR_line_MHz": 5.14}}}, "structure": {"cell": {"a": 4.109, "c": 10.663}, "sites": [["Ca", "2g", 0, 0.5, 0.2414], ["Ni", "1a", 0, 0, 0], ["Pt", "1c", 0.5, 0.5, 0.5], ["Pt", "1d", 0, 0, 0.5], ["Pt", "2g", 0, 0.5, 0.865], ["Ge", "1b", 0.5, 0.5, 0], ["Ge", "2g", 0, 0.5, 0.6388]], "relaxed_in": "r²SCAN", "starting_structure": "a calculated one from the Alexandria database"}, "ground_state": {"method": "r²SCAN", "program": "our DFT code", "energy_above_hull_meV_per_atom": 42, "magnetic_order": "none"}, "notes_on_the_results": {"notes": ["By Löwdin's projections in our DFT code, Pt1's d orbitals hold 8.98 electrons, and dxy + dx²−y² − (dxz + dyz)/2 − dz² is −0.06, with z along the axis of Vzz; Pt2's d orbitals hold 8.98 electrons, and dxy + dx²−y² − (dxz + dyz)/2 − dz² is −0.05, with z along the axis of Vzz; Pt3's d orbitals hold 9.04 electrons, and dxy + dx²−y² − (dxz + dyz)/2 − dz² is −0.11, with z along the axis of Vzz. These counts move charge from anions to cations, so they compare only between sites with like neighbours, and to about 0.03 electron. A positive imbalance makes Vzz more positive, but uneven p orbitals, which aren't counted, often outweigh it.", "The gradient at Pt1, Pt2 and Pt3 is what is left of large parts that cancel.", "The gradient at Ni is less sure than the known error says. In our repeats of gradients over 0.3 × 10²¹ V/m² that passed our other checks, our DFT code's and VASP's sizes differed by over a quarter at 17 of 48 sites of Ni, against 4% of the sites of most other elements.", "At Ca, Ni, Ge1 and Ge2, a coarser mesh of k-points may change the gradient by up to a quarter, or by 0.04 × 10²¹ V/m² where it is small.", "We haven't compared a gradient at Pt1, Pt2 and Pt3 with measurement, so the known error doesn't cover it.", "Where the asymmetry is near 1, Vzz's sign and axis say little."]}, "run_times": {"this_property": ["Our DFT code, r²SCAN single point with electric field gradients (10 atoms, 2,250 k-points): 3.2 min on 4 vCPUs (Intel Xeon).", "Our DFT code, r²SCAN single point with electric field gradients on a coarser k-mesh as a check (10 atoms, 968 k-points): 1.9 min on 4 vCPUs (Intel Xeon).", "Our DFT code, r²SCAN single point (10 atoms, 576 k-points): 73 s on 4 vCPUs (AMD EPYC).", "Together these used 25 vCPU-minutes."]}}